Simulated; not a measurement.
{"series": "On chlorides, heavier halides and chlorinated surfaces, a metal atom takes 2 I in exchange for the surface's halide", "what_changes": "the surface", "about": "These values are gathered from the members' own records, and the series may have further members that aren't given here. A pair of members is compared in the methods that have both. The methods disagree on it if two put it in opposite orders, each by more than any stated margin, and it's otherwise too close to tell if one is within that margin. Signs are counted likewise. A percentage is null where the mean size is within the margin. Agreement between methods doesn't show that they're right.", "quantities": [{"quantity": "the energy to take up the last ligand from its acid, in eV", "methods_and_checks": ["A model of a step in thermal atomic layer etching. Materials and reagents are varied systematically, so this pair needn't be a known or workable etch. Each value is the energy of its equation's right side less the left, so a large positive one is a very unfavourable step. What isn't in square brackets is a gas. Each gas is the one written molecule, though some would condense or form dimers, as those of Al and Ga do strongly. Plane-wave PAW DFT, with no zero-point terms. Learned potentials proposed the structures, r²SCAN+rVV10 converged them, and any other method is a single point on those. RPBE has no dispersion term, so can put a state that dispersion binds, as it does a large adsorbed molecule, far too high. This sort missed our check against the temperatures at which chlorosilanes and TiCl₄ begin to etch fluoride powders, which tests only an order. Over 17 cases, the energy of an atom's whole removal from one flat face in r²SCAN+rVV10 put 28 of 38 like pairs (74%) in the measured order, where the mark was 75% and chance gives 50%. Those cases rest on seven slabs, and no other ligand or sort of surface was tested. With two or more ligands on the atom, one search alone can miss a far lower form. "], "members": [{"member": "CoCl₂(10-14)", "note": "[Co with 1 I] + HI → [Co with 2 I] + HCl. HSE06-D3(BJ) is less sure here.", "r²SCAN+rVV10": -0.12, "rev-vdW-DF2": -0.25, "RPBE": -0.05, "ωB97M-V": -0.09}, {"member": "CoCl₂(10-14) with one added CoCl₂ unit", "note": "[Co with 1 I] + HI → [Co with 2 I] + HCl. It starts from a rebuilt surface, 0.15 eV below the prepared one in r²SCAN+rVV10, in which the Co atom has moved 2.9 Å and has 4 Cl as neighbours. HSE06-D3(BJ), RPBE and rev-vdW-DF2 are less sure here.", "r²SCAN+rVV10": -0.18, "HSE06-D3(BJ)": -0.24, "rev-vdW-DF2": -0.24, "RPBE": -0.2}, {"member": "CuCl₂(001)", "note": "[Cu with 1 I] + HI → [Cu with 2 I] + HCl. With 2 I, 1 I lies under the surface, and no way there was calculated. So that state's energy isn't that of binding on top. HSE06-D3(BJ), RPBE and rev-vdW-DF2 are less sure here.", "r²SCAN+rVV10": -0.12, "HSE06-D3(BJ)": -0.29, "rev-vdW-DF2": -1.43, "RPBE": -1.04}, {"member": "FeCl₂(10-14)", "note": "[Fe with 1 I] + HI → [Fe with 2 I] + HCl. HSE06-D3(BJ), RPBE and rev-vdW-DF2 are less sure here. Its own record lists a doubt.", "r²SCAN+rVV10": -0.05, "HSE06-D3(BJ)": -0.18, "rev-vdW-DF2": -0.2, "RPBE": -0.07}, {"member": "GaN(0001), with three Cl for every four top Ga atoms", "note": "No reliable value was found."}, {"member": "LaCl₃(10-10)", "note": "[La with 1 I] + HI → [La with 2 I] + HCl.", "r²SCAN+rVV10": -0.04, "HSE06-D3(BJ)": -0.18, "rev-vdW-DF2": 0.0, "RPBE": 0.05, "ωB97M-V": -0.05}, {"member": "MgCl₂(10-14)", "note": "[Mg with 1 I] + HI → [Mg with 2 I] + HCl.", "r²SCAN+rVV10": 0.17, "HSE06-D3(BJ)": -0.02, "rev-vdW-DF2": 0.19, "RPBE": 0.3, "ωB97M-V": 0.11}, {"member": "MnCl₂(10-14)", "note": "[Mn with 1 I] + HI → [Mn with 2 I] + HCl.", "r²SCAN+rVV10": -0.08, "HSE06-D3(BJ)": -0.24, "rev-vdW-DF2": -0.09, "RPBE": 0.03, "ωB97M-V": -0.11}, {"member": "NiCl₂(10-14)", "note": "[Ni with 1 I] + HI → [Ni with 2 I] + HCl.", "r²SCAN+rVV10": -0.11, "HSE06-D3(BJ)": -0.25, "rev-vdW-DF2": -0.24, "RPBE": -0.06, "ωB97M-V": -0.07}, {"member": "NiCl₂(10-14) with one added NiCl₂ unit", "note": "[Ni with 1 I] + HI → [Ni with 2 I] + HCl. It starts from a rebuilt surface, 0.07 eV below the prepared one in r²SCAN+rVV10, in which the Ni atom has moved 2.9 Å and has 4 Cl as neighbours. With 1 I, the Ni atom has moved 2.9 Å from its place in the rebuilt surface. With 2 I, the Ni atom has moved 3.6 Å from its place in the rebuilt surface. HSE06-D3(BJ), RPBE and rev-vdW-DF2 are less sure here.", "r²SCAN+rVV10": -0.19, "HSE06-D3(BJ)": -0.18, "rev-vdW-DF2": -0.36, "RPBE": -0.09, "ωB97M-V": -0.06}, {"member": "chlorinated monoclinic HfO₂(-111), with 9.2 Cl per nm²", "note": "[Hf with 1 I] + HI → [Hf with 2 I] + HCl. It starts from a rebuilt surface, 0.76 eV below the prepared one in r²SCAN+rVV10, in which the Hf atom has already come out onto the surface, 3.2 Å from its site, and has 5 Cl and 1 O as neighbours. Some O and Cl have also changed sites. Its own record lists a doubt.", "r²SCAN+rVV10": 0.21, "HSE06-D3(BJ)": 0.02, "rev-vdW-DF2": 0.22, "RPBE": 0.32, "ωB97M-V": 0.16}, {"member": "α-PdCl₂(110)", "note": "[Pd with 1 I] + HI → [Pd with 2 I] + HCl.", "r²SCAN+rVV10": -0.68, "HSE06-D3(BJ)": -0.83, "rev-vdW-DF2": -0.69, "RPBE": -0.67}, {"member": "δ-ZnCl₂(100)", "note": "[Zn with 1 I] + HI → [Zn with 2 I] + HCl.", "r²SCAN+rVV10": -0.17, "HSE06-D3(BJ)": -0.3, "rev-vdW-DF2": -0.17, "RPBE": -0.07, "ωB97M-V": -0.19}]}, {"quantity": "the energy for the atom to leave with its ligands, in eV", "methods_and_checks": ["A model of a step in thermal atomic layer etching. Materials and reagents are varied systematically, so this pair needn't be a known or workable etch. Each value is the energy of its equation's right side less the left, so a large positive one is a very unfavourable step. What isn't in square brackets is a gas. Each gas is the one written molecule, though some would condense or form dimers, as those of Al and Ga do strongly. Plane-wave PAW DFT, with no zero-point terms. Learned potentials proposed the structures, r²SCAN+rVV10 converged them, and any other method is a single point on those. RPBE has no dispersion term, so can put a state that dispersion binds, as it does a large adsorbed molecule, far too high. This sort missed our check against the temperatures at which chlorosilanes and TiCl₄ begin to etch fluoride powders, which tests only an order. Over 17 cases, the energy of an atom's whole removal from one flat face in r²SCAN+rVV10 put 28 of 38 like pairs (74%) in the measured order, where the mark was 75% and chance gives 50%. Those cases rest on seven slabs, and no other ligand or sort of surface was tested. With two or more ligands on the atom, one search alone can miss a far lower form. "], "members": [{"member": "CoCl₂(10-14)", "note": "[Co with 2 I] → [vacancy] + CoI₂. HSE06-D3(BJ) is less sure here.", "r²SCAN+rVV10": 2.73, "HSE06-D3(BJ)": 3.07, "rev-vdW-DF2": 2.17, "RPBE": 0.58, "ωB97M-V": 2.99}, {"member": "CoCl₂(10-14) with one added CoCl₂ unit", "note": "[Co with 2 I] → [vacancy] + CoI₂. It starts from a rebuilt surface, 0.15 eV below the prepared one in r²SCAN+rVV10, in which the Co atom has moved 2.9 Å and has 4 Cl as neighbours. HSE06-D3(BJ), RPBE and rev-vdW-DF2 are less sure here.", "r²SCAN+rVV10": 1.56, "HSE06-D3(BJ)": 1.52, "rev-vdW-DF2": 1.58}, {"member": "CuCl₂(001)", "note": "[Cu with 2 I] → [vacancy] + CuI₂. With 2 I, 1 I lies under the surface, and no way there was calculated. So that state's energy isn't that of binding on top. HSE06-D3(BJ), RPBE and rev-vdW-DF2 are less sure here.", "r²SCAN+rVV10": 3.05, "HSE06-D3(BJ)": 3.45, "rev-vdW-DF2": 3.68, "RPBE": 1.52}, {"member": "FeCl₂(10-14)", "note": "[Fe with 2 I] → [vacancy] + FeI₂. HSE06-D3(BJ), RPBE and rev-vdW-DF2 are less sure here. Its own record lists a doubt.", "r²SCAN+rVV10": 2.33, "HSE06-D3(BJ)": 3.61, "rev-vdW-DF2": 1.67, "RPBE": 0.03}, {"member": "LaCl₃(10-10)", "note": "[La with 2 I] → [vacancy] + LaClI₂.", "r²SCAN+rVV10": 5.07, "HSE06-D3(BJ)": 5.44, "rev-vdW-DF2": 4.65, "RPBE": 2.22, "ωB97M-V": 5.62}, {"member": "MgCl₂(10-14)", "note": "[Mg with 2 I] → [vacancy] + MgI₂.", "r²SCAN+rVV10": 2.94, "HSE06-D3(BJ)": 3.3, "rev-vdW-DF2": 2.63, "RPBE": 1.3, "ωB97M-V": 3.06}, {"member": "MnCl₂(10-14)", "note": "[Mn with 2 I] → [vacancy] + MnI₂.", "r²SCAN+rVV10": 2.74, "HSE06-D3(BJ)": 3.14, "rev-vdW-DF2": 2.31, "RPBE": 0.78, "ωB97M-V": 3.03}, {"member": "NiCl₂(10-14)", "note": "[Ni with 2 I] → [vacancy] + NiI₂.", "r²SCAN+rVV10": 3.19, "HSE06-D3(BJ)": 3.33, "rev-vdW-DF2": 2.71, "RPBE": 0.99, "ωB97M-V": 3.29}, {"member": "NiCl₂(10-14) with one added NiCl₂ unit", "note": "[Ni with 2 I] → [vacancy] + NiI₂. It starts from a rebuilt surface, 0.07 eV below the prepared one in r²SCAN+rVV10, in which the Ni atom has moved 2.9 Å and has 4 Cl as neighbours. With 2 I, the Ni atom has moved 3.6 Å from its place in the rebuilt surface. rev-vdW-DF2 is less sure here.", "r²SCAN+rVV10": 1.48, "HSE06-D3(BJ)": 1.53, "rev-vdW-DF2": 1.26, "RPBE": 0.08, "ωB97M-V": 1.43}, {"member": "chlorinated monoclinic HfO₂(-111), with 9.2 Cl per nm²", "note": "[Hf with 2 I] → [vacancy] + HfCl₂I₂. It starts from a rebuilt surface, 0.76 eV below the prepared one in r²SCAN+rVV10, in which the Hf atom has already come out onto the surface, 3.2 Å from its site, and has 5 Cl and 1 O as neighbours. Some O and Cl have also changed sites. Around the vacancy, 1 of the surface's own O has changed site. That state's energy includes this, on which the methods can differ much. Its own record lists a doubt.", "r²SCAN+rVV10": 2.2, "HSE06-D3(BJ)": 2.66, "rev-vdW-DF2": 1.78, "ωB97M-V": 2.52}, {"member": "α-PdCl₂(110)", "note": "[Pd with 2 I] → [vacancy] + PdI₂. In r²SCAN+rVV10 another spin of PdI₂ lies within 0.3 eV, which the other methods didn't calculate and may prefer. In r²SCAN+rVV10 the vacancy can heal by 1.3 eV.", "r²SCAN+rVV10": 5.27, "HSE06-D3(BJ)": 5.73, "rev-vdW-DF2": 4.61, "RPBE": 2.33}, {"member": "δ-ZnCl₂(100)", "note": "[Zn with 2 I] → [vacancy] + ZnI₂. In r²SCAN+rVV10 the vacancy can heal by 0.8 eV.", "r²SCAN+rVV10": 2.49, "HSE06-D3(BJ)": 2.68, "rev-vdW-DF2": 2.15, "RPBE": 0.9, "ωB97M-V": 2.44}]}, {"quantity": "the energy of the whole removal from this site, in eV", "methods_and_checks": ["A model of a step in thermal atomic layer etching. Materials and reagents are varied systematically, so this pair needn't be a known or workable etch. Each value is the energy of its equation's right side less the left, so a large positive one is a very unfavourable step. What isn't in square brackets is a gas. Each gas is the one written molecule, though some would condense or form dimers, as those of Al and Ga do strongly. Plane-wave PAW DFT, with no zero-point terms. Learned potentials proposed the structures, r²SCAN+rVV10 converged them, and any other method is a single point on those. RPBE has no dispersion term, so can put a state that dispersion binds, as it does a large adsorbed molecule, far too high. This sort missed our check against the temperatures at which chlorosilanes and TiCl₄ begin to etch fluoride powders, which tests only an order. Over 17 cases, the energy of an atom's whole removal from one flat face in r²SCAN+rVV10 put 28 of 38 like pairs (74%) in the measured order, where the mark was 75% and chance gives 50%. Those cases rest on seven slabs, and no other ligand or sort of surface was tested. With two or more ligands on the atom, one search alone can miss a far lower form. "], "members": [{"member": "CoCl₂(10-14)", "note": "[surface] + 2 HI → [vacancy] + CoI₂ + 2 HCl. HSE06-D3(BJ) is less sure here.", "r²SCAN+rVV10": 2.46, "HSE06-D3(BJ)": 2.6, "rev-vdW-DF2": 1.71, "RPBE": 0.44, "ωB97M-V": 2.79}, {"member": "CoCl₂(10-14) with one added CoCl₂ unit", "note": "[surface] + 2 HI → [vacancy] + CoI₂ + 2 HCl. It starts from a rebuilt surface, 0.15 eV below the prepared one in r²SCAN+rVV10, in which the Co atom has moved 2.9 Å and has 4 Cl as neighbours. HSE06-D3(BJ), RPBE and rev-vdW-DF2 are less sure here.", "r²SCAN+rVV10": 1.17, "HSE06-D3(BJ)": 0.96, "rev-vdW-DF2": 1.03, "RPBE": -0.07, "ωB97M-V": 1.01}, {"member": "CuCl₂(001)", "note": "[surface] + 2 HI → [vacancy] + CuI₂ + 2 HCl. HSE06-D3(BJ), RPBE and rev-vdW-DF2 are less sure here.", "r²SCAN+rVV10": 2.74, "HSE06-D3(BJ)": 2.86, "rev-vdW-DF2": 1.94, "RPBE": 0.39}, {"member": "FeCl₂(10-14)", "note": "[surface] + 2 HI → [vacancy] + FeI₂ + 2 HCl. HSE06-D3(BJ), RPBE and rev-vdW-DF2 are less sure here. Its own record lists a doubt.", "r²SCAN+rVV10": 2.21, "HSE06-D3(BJ)": 3.26, "rev-vdW-DF2": 1.33, "RPBE": -0.03}, {"member": "LaCl₃(10-10)", "note": "[surface] + 2 HI → [vacancy] + LaClI₂ + 2 HCl.", "r²SCAN+rVV10": 4.97, "HSE06-D3(BJ)": 5.07, "rev-vdW-DF2": 4.63, "RPBE": 2.31, "ωB97M-V": 5.51}, {"member": "MgCl₂(10-14)", "note": "[surface] + 2 HI → [vacancy] + MgI₂ + 2 HCl.", "r²SCAN+rVV10": 3.24, "HSE06-D3(BJ)": 3.24, "rev-vdW-DF2": 2.98, "RPBE": 1.85, "ωB97M-V": 3.26}, {"member": "MnCl₂(10-14)", "note": "[surface] + 2 HI → [vacancy] + MnI₂ + 2 HCl.", "r²SCAN+rVV10": 2.58, "HSE06-D3(BJ)": 2.69, "rev-vdW-DF2": 2.13, "RPBE": 0.84, "ωB97M-V": 2.82}, {"member": "NiCl₂(10-14)", "note": "[surface] + 2 HI → [vacancy] + NiI₂ + 2 HCl.", "r²SCAN+rVV10": 2.92, "HSE06-D3(BJ)": 2.82, "rev-vdW-DF2": 2.2, "RPBE": 0.83, "ωB97M-V": 3.1}, {"member": "NiCl₂(10-14) with one added NiCl₂ unit", "note": "[surface] + 2 HI → [vacancy] + NiI₂ + 2 HCl. It starts from a rebuilt surface, 0.07 eV below the prepared one in r²SCAN+rVV10, in which the Ni atom has moved 2.9 Å and has 4 Cl as neighbours. RPBE and rev-vdW-DF2 are less sure here.", "r²SCAN+rVV10": 1.04, "HSE06-D3(BJ)": 0.96, "rev-vdW-DF2": 0.49, "ωB97M-V": 1.12}, {"member": "chlorinated monoclinic HfO₂(-111), with 9.2 Cl per nm²", "note": "[surface] + 2 HI → [vacancy] + HfCl₂I₂ + 2 HCl. It starts from a rebuilt surface, 0.76 eV below the prepared one in r²SCAN+rVV10, in which the Hf atom has already come out onto the surface, 3.2 Å from its site, and has 5 Cl and 1 O as neighbours. Some O and Cl have also changed sites. Around the vacancy, 1 of the surface's own O has changed site. That state's energy includes this, on which the methods can differ much. Its own record lists a doubt.", "r²SCAN+rVV10": 2.55, "HSE06-D3(BJ)": 2.7, "rev-vdW-DF2": 2.15, "ωB97M-V": 2.82}, {"member": "α-PdCl₂(110)", "note": "[surface] + 2 HI → [vacancy] + PdI₂ + 2 HCl. In r²SCAN+rVV10 another spin of PdI₂ lies within 0.3 eV, which the other methods didn't calculate and may prefer. In r²SCAN+rVV10 the vacancy can heal by 1.3 eV.", "r²SCAN+rVV10": 4.0, "HSE06-D3(BJ)": 4.16, "rev-vdW-DF2": 3.33, "RPBE": 1.1}, {"member": "δ-ZnCl₂(100)", "note": "[surface] + 2 HI → [vacancy] + ZnI₂ + 2 HCl. In r²SCAN+rVV10 the vacancy can heal by 0.8 eV.", "r²SCAN+rVV10": 2.06, "HSE06-D3(BJ)": 2.02, "rev-vdW-DF2": 1.73, "RPBE": 0.65, "ωB97M-V": 2.0}]}, {"quantity": "the energy of the whole removal from the bulk crystal, in eV", "methods_and_checks": ["A model of a step in thermal atomic layer etching. Materials and reagents are varied systematically, so this pair needn't be a known or workable etch. Each value is the energy of its equation's right side less the left, so a large positive one is a very unfavourable step. What isn't in square brackets is a gas. Each gas is the one written molecule, though some would condense or form dimers, as those of Al and Ga do strongly. Plane-wave PAW DFT, with no zero-point terms. Learned potentials proposed the structures, r²SCAN+rVV10 converged them, and any other method is a single point on those. RPBE has no dispersion term, so can put a state that dispersion binds, as it does a large adsorbed molecule, far too high. This sort missed our check against the temperatures at which chlorosilanes and TiCl₄ begin to etch fluoride powders, which tests only an order. Over 17 cases, the energy of an atom's whole removal from one flat face in r²SCAN+rVV10 put 28 of 38 like pairs (74%) in the measured order, where the mark was 75% and chance gives 50%. Those cases rest on seven slabs, and no other ligand or sort of surface was tested. With two or more ligands on the atom, one search alone can miss a far lower form. "], "members": [{"member": "CoCl₂(10-14)", "note": "[Co's share of the crystal] + 2 HI → CoI₂ + 2 HCl. It doesn't depend on the face.", "r²SCAN+rVV10": 1.91, "HSE06-D3(BJ)": 1.93, "rev-vdW-DF2": 1.48, "RPBE": 0.33, "ωB97M-V": 2.06}, {"member": "CoCl₂(10-14) with one added CoCl₂ unit", "note": "[Co's share of the crystal] + 2 HI → CoI₂ + 2 HCl. It doesn't depend on the face.", "r²SCAN+rVV10": 1.91, "HSE06-D3(BJ)": 1.93, "rev-vdW-DF2": 1.48, "RPBE": 0.33, "ωB97M-V": 2.06}, {"member": "CuCl₂(001)", "note": "[Cu's share of the crystal] + 2 HI → CuI₂ + 2 HCl. It doesn't depend on the face. rev-vdW-DF2 is less sure here.", "r²SCAN+rVV10": 1.19, "HSE06-D3(BJ)": 1.26, "rev-vdW-DF2": 0.71, "RPBE": -0.33}, {"member": "FeCl₂(10-14)", "note": "[Fe's share of the crystal] + 2 HI → FeI₂ + 2 HCl. It doesn't depend on the face. Its own record lists a doubt.", "r²SCAN+rVV10": 1.96, "HSE06-D3(BJ)": 1.97, "rev-vdW-DF2": 1.69, "RPBE": 0.46}, {"member": "LaCl₃(10-10)", "note": "[La's share of the crystal] + 2 HI → LaClI₂ + 2 HCl. It doesn't depend on the face.", "r²SCAN+rVV10": 3.53, "HSE06-D3(BJ)": 3.62, "rev-vdW-DF2": 3.31, "RPBE": 1.59, "ωB97M-V": 3.87}, {"member": "MgCl₂(10-14)", "note": "[Mg's share of the crystal] + 2 HI → MgI₂ + 2 HCl. It doesn't depend on the face.", "r²SCAN+rVV10": 2.56, "HSE06-D3(BJ)": 2.55, "rev-vdW-DF2": 2.33, "RPBE": 1.39, "ωB97M-V": 2.57}, {"member": "MnCl₂(10-14)", "note": "[Mn's share of the crystal] + 2 HI → MnI₂ + 2 HCl. It doesn't depend on the face.", "r²SCAN+rVV10": 2.06, "HSE06-D3(BJ)": 2.09, "rev-vdW-DF2": 1.72, "RPBE": 0.63, "ωB97M-V": 2.2}, {"member": "NiCl₂(10-14)", "note": "[Ni's share of the crystal] + 2 HI → NiI₂ + 2 HCl. It doesn't depend on the face.", "r²SCAN+rVV10": 2.11, "HSE06-D3(BJ)": 2.08, "rev-vdW-DF2": 1.49, "RPBE": 0.32, "ωB97M-V": 2.25}, {"member": "NiCl₂(10-14) with one added NiCl₂ unit", "note": "[Ni's share of the crystal] + 2 HI → NiI₂ + 2 HCl. It doesn't depend on the face.", "r²SCAN+rVV10": 2.11, "HSE06-D3(BJ)": 2.08, "rev-vdW-DF2": 1.49, "RPBE": 0.32, "ωB97M-V": 2.25}, {"member": "α-PdCl₂(110)", "note": "[Pd's share of the crystal] + 2 HI → PdI₂ + 2 HCl. In r²SCAN+rVV10 another spin of PdI₂ lies within 0.3 eV, which the other methods didn't calculate and may prefer. It doesn't depend on the face.", "r²SCAN+rVV10": 1.71, "HSE06-D3(BJ)": 1.62, "rev-vdW-DF2": 1.4, "RPBE": 0.2}, {"member": "δ-ZnCl₂(100)", "note": "[Zn's share of the crystal] + 2 HI → ZnI₂ + 2 HCl. It doesn't depend on the face.", "r²SCAN+rVV10": 1.09, "HSE06-D3(BJ)": 1.02, "rev-vdW-DF2": 0.81, "RPBE": -0.08, "ωB97M-V": 1.04}], "agreement": {"margin": 0.03, "all methods but RPBE": {"on_each_member's_sign": {"agree": 11, "disagree": 0}, "on_each_pair's_order": {"agree": 43, "disagree": 5, "too_close_to_tell": 7}}, "all methods": {"on_each_member's_sign": {"agree": 9, "disagree": 2}, "on_each_pair's_order": {"agree": 43, "disagree": 5, "too_close_to_tell": 7}}, "HSE06-D3(BJ) against r²SCAN+rVV10": {"on_each_member's_sign": {"agree": 11, "disagree": 0}, "on_each_pair's_order": {"agree": 51, "disagree": 0, "too_close_to_tell": 4}, "mean_difference": 0.000909, "mean_absolute_difference_as_percent_of_the_mean_size": 2.1, "mean_absolute_difference_in_changes_between_members_as_percent_of_their_mean_size": 9.1}, "rev-vdW-DF2 against r²SCAN+rVV10": {"on_each_member's_sign": {"agree": 11, "disagree": 0}, "on_each_pair's_order": {"agree": 43, "disagree": 5, "too_close_to_tell": 7}, "mean_difference": -0.385, "mean_absolute_difference_as_percent_of_the_mean_size": 19.1, "mean_absolute_difference_in_changes_between_members_as_percent_of_their_mean_size": 23.7}, "ωB97M-V against r²SCAN+rVV10": {"on_each_member's_sign": {"agree": 8, "disagree": 0}, "on_each_pair's_order": {"agree": 26, "disagree": 0, "too_close_to_tell": 2}, "mean_difference": 0.128, "mean_absolute_difference_as_percent_of_the_mean_size": 6.5, "mean_absolute_difference_in_changes_between_members_as_percent_of_their_mean_size": 16.5}, "RPBE against r²SCAN+rVV10": {"on_each_member's_sign": {"agree": 9, "disagree": 2}, "on_each_pair's_order": {"agree": 44, "disagree": 5, "too_close_to_tell": 6}, "mean_difference": -1.54, "mean_absolute_difference_as_percent_of_the_mean_size": 76.7, "mean_absolute_difference_in_changes_between_members_as_percent_of_their_mean_size": 39.3}}}]}